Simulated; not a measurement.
{"material": "amorphous SiO₂/largely crystalline HfO₂ with an oxide layer of 75% Nb and 25% Mg", "family": "dipole layers between amorphous silica and largely crystalline hafnia", "design": {"dopant": "Mg", "codopant": "Nb", "share": 75}, "added_cations_1e14_per_cm2": {"Mg": 1.81, "Nb": 5.44}, "method": "Learned potentials made this structure. NEP89 quenched the two films, and PET-MAD relaxed them, and then, with every mass set to 25 u, melted the middle of the stack at 5000 K, held it at 3200 K for 4.5 ps, cooled it to 1400 K in 9 ps and then to 100 K, and relaxed it. r²SCAN at 500 eV (PAW, Γ point, dipole correction) then relaxed it for up to 12 steps, towards 0.12 eV/Å. Atoms tagged 0 stayed where the potentials put them, and those tagged 2 moved as one body. The undoped stacks' and crystalline oxides' values were calculated beforehand in the DFT code, with the same PAW files. A threshold shift is the vacuum step of a blank, which is the same stack with a layer of HfO₂, less this stack's.", "check_against_measurements": "This method missed its check: for six elements, differences between mean shifts were 0.32 V off, where 0.25 was allowed and predicting no change gives 0.44. That supports a large change's direction, and not its size. The other quantities are unchecked. No measured shift was compared for Nb.", "limits": "There is no silicon channel, gate metal or fixed charge, and the layer was put at the interface by hand. The potentials have no explicit long-range electrostatics. PET-MAD's energies favour large dipoles more than r²SCAN's do, so it probably exaggerates differences between layers. The slab's free faces can set its gap. The melt's height is fixed by an assumed volume for each oxide, which the added thickness mostly repeats.", "note": "This is one small glass. Its step scatters from glass to glass by 0.6 to 1.2 V, depending on the layer, so only the mean of many is a prediction. A state's shares are as the DFT code divides it among the atoms, and another division would give other shares.", "zero_of_the_shifts": "The blank only adds HfO₂ to HfO₂, which should shift nothing, yet its vacuum step lies 0.26 ± 0.05 V from that of the stack with no layer, for an unknown cause. So the zero of these shifts is unsure by about that much, and those from the blank were mostly more negative than the measured ones. This layer's mean shift is negative from the blank and positive from the stack with no layer, so the calculation doesn't show which way it moves a threshold.", "threshold_shift_of_all_cells_V": {"mean": -0.23, "standard_error": 0.07, "cells": 128, "mean_from_the_stack_with_no_layer": 0.035}, "r2SCAN": {"vacuum_step_hafnia_less_silica_eV": -2.361, "slab_gap_eV": 2.931, "highest_filled_state_shares": {"O": 0.94, "Si": 0.04, "Hf": 0.0, "Nb": 0.0, "Mg": 0.02}, "lowest_empty_state_shares": {"O": 0.34, "Si": 0.0, "Hf": 0.05, "Nb": 0.6, "Mg": 0.0}, "threshold_shift_V": 0.791, "largest_force_left_eV_per_angstrom": 0.103, "dopants": {"Mg": {"effective_coordination_number": 4.12, "oxygen_bond_angstrom": 1.988, "share_of_its_oxygens_on_Si": 0.56, "share_of_its_oxygens_on_Hf": 0.56}, "Nb": {"effective_coordination_number": 4.69, "oxygen_bond_angstrom": 1.916, "share_of_its_oxygens_on_Si": 0.31, "share_of_its_oxygens_on_Hf": 0.58}}, "Si_O_Si_bridges": 41, "oxygens_on_one_Si": 14, "O_O_bonds": 0}, "structure_from_the_learned_potentials": {"cell_angstrom": [10.5, 10.5, 29.0], "elements": "O Si Si O O Si Si O O Si O O O O O O Si Si O O O O O Si O O O O O Si O O Si Si Si O O O O O Si O Si O O Si O Si O O O O O O Si Si Si O Si O Si O O O O O Si Si Si O O O O O O O Hf O O Hf Hf O Hf O Hf O O Hf O O O Hf O O Hf O Hf O O Hf O O O O Hf O O O Hf Hf O O O Hf O Hf O Hf O O O Hf O Hf O Hf O O O Hf O O Hf O O Hf O Hf O O O Hf O O O O O O Nb Nb Mg O Nb Mg Nb O O O O O O O O O O Nb O Nb O", "tags": "0111011010010010000011001111000001011000110100110100011000110100110110001221211212112121121222211112112222122112222121112112211212111221221121221111111111111111111111111", "positions_angstrom": [[3.617, 1.126, 7.209], [9.378, 1.038, 11.671], [7.884, 1.6, 14.005], [7.358, 0.776, 9.568], [2.63, 7.328, 5.383], [6.664, 4.901, 10.822], [3.252, 1.129, 11.224], [6.095, 4.151, 5.62], [5.285, 6.929, 13.708], [1.507, 3.139, 6.005], [9.418, 0.23, 5.836], [1.99, 8.24, 9.85], [2.141, 4.634, 5.766], [0.182, 6.115, 5.828], [6.149, 3.419, 10.135], [10.441, 2.784, 5.673], [6.279, 2.517, 5.81], [1.749, 6.162, 6.159], [7.219, 9.412, 6.688], [8.988, 1.961, 7.759], [2.475, 10.204, 11.506], [9.162, 9.966, 11.856], [2.459, 2.173, 5.109], [8.832, 9.543, 6.789], [6.366, 4.744, 12.418], [4.362, 8.336, 10.917], [8.337, 7.764, 10.572], [1.483, 4.642, 12.736], [9.32, 8.074, 6.393], [2.61, 7.685, 8.478], [4.846, 8.746, 6.149], [6.202, 2.205, 7.409], [6.778, 5.261, 6.61], [8.421, 8.525, 12.039], [9.443, 6.507, 6.764], [9.794, 1.345, 10.156], [7.448, 5.817, 14.65], [1.699, 2.822, 7.6], [9.465, 6.393, 8.396], [7.808, 2.2, 5.358], [5.714, 8.526, 13.854], [5.83, 6.202, 10.4], [3.26, 8.761, 5.926], [0.048, 6.321, 10.773], [5.09, 1.649, 5.093], [9.194, 1.832, 6.135], [2.83, 1.678, 9.729], [2.769, 8.644, 11.219], [9.324, 9.931, 8.288], [8.201, 5.142, 10.403], [3.969, 6.852, 8.792], [2.619, 8.9, 7.404], [6.53, 4.688, 8.11], [10.456, 1.929, 12.503], [6.113, 5.535, 13.837], [3.077, 2.262, 8.236], [6.088, 8.315, 7.056], [6.265, 6.781, 6.565], [9.138, 6.44, 9.993], [8.003, 3.14, 14.557], [3.602, 1.123, 5.578], [6.539, 2.374, 16.792], [8.343, 5.433, 6.265], [1.749, 6.509, 7.766], [4.179, 9.201, 13.891], [6.914, 8.735, 12.711], [5.746, 3.326, 8.487], [8.8, 0.853, 8.944], [5.112, 7.472, 9.751], [5.972, 8.356, 8.688], [3.092, 10.142, 5.076], [4.138, 3.494, 8.336], [6.481, 2.548, 19.994], [0.386, 7.831, 21.901], [0.434, 9.582, 23.856], [6.977, 4.514, 18.124], [1.8, 9.58, 22.381], [1.734, 9.727, 20.243], [0.903, 6.752, 14.45], [7.049, 2.573, 22.399], [0.768, 7.868, 19.81], [5.638, 0.828, 21.911], [10.474, 0.522, 15.985], [4.421, 9.349, 19.688], [9.641, 4.324, 23.491], [6.436, 1.069, 14.393], [8.493, 9.578, 23.921], [0.671, 4.49, 19.622], [1.217, 2.585, 20.138], [8.16, 4.323, 22.112], [6.317, 9.01, 15.295], [7.049, 6.074, 22.399], [3.236, 9.578, 23.915], [8.495, 6.078, 23.921], [1.8, 2.579, 22.378], [6.892, 9.489, 20.268], [5.639, 7.708, 19.667], [2.188, 7.927, 18.32], [7.501, 7.635, 18.368], [7.052, 9.575, 22.395], [1.542, 9.541, 15.212], [3.957, 1.217, 18.891], [5.679, 2.574, 23.872], [5.634, 4.323, 21.913], [1.799, 6.08, 22.381], [2.915, 7.831, 22.097], [9.494, 2.079, 16.9], [8.164, 7.825, 22.108], [9.639, 7.826, 23.491], [5.595, 4.5, 19.696], [6.912, 5.97, 20.225], [5.635, 7.819, 21.912], [8.494, 2.573, 23.924], [9.641, 0.827, 23.49], [5.68, 6.072, 23.872], [5.782, 0.23, 16.102], [0.384, 4.329, 21.899], [5.571, 0.625, 19.793], [1.628, 6.115, 20.39], [9.819, 9.275, 19.756], [0.436, 2.58, 23.856], [2.466, 7.963, 14.55], [4.414, 4.335, 17.778], [4.382, 4.328, 23.493], [5.678, 9.576, 23.862], [3.004, 10.027, 18.329], [9.903, 6.445, 19.252], [2.918, 0.828, 22.095], [1.194, 0.447, 17.934], [4.382, 7.827, 23.493], [4.324, 6.02, 19.826], [6.61, 0.19, 17.988], [0.332, 0.753, 19.748], [2.913, 4.332, 22.097], [0.435, 6.078, 23.857], [8.28, 9.546, 18.536], [0.388, 0.833, 21.899], [4.384, 0.826, 23.491], [1.841, 5.018, 18.122], [9.119, 0.72, 14.523], [8.166, 0.826, 22.104], [8.148, 2.567, 18.179], [3.237, 2.579, 23.908], [3.237, 6.081, 23.912], [3.937, 10.045, 16.574], [7.963, 1.687, 12.32], [9.077, 5.594, 16.651], [9.441, 5.094, 13.072], [0.392, 6.321, 12.683], [1.246, 2.874, 13.421], [3.012, 0.399, 14.889], [9.481, 7.679, 12.903], [8.355, 5.886, 18.292], [6.451, 1.542, 10.998], [3.258, 6.335, 17.783], [2.141, 7.74, 12.447], [9.318, 9.686, 16.924], [0.24, 3.843, 14.916], [2.695, 2.116, 12.435], [1.494, 1.648, 14.899], [4.787, 0.95, 11.411], [9.273, 4.043, 19.016], [8.875, 1.066, 19.308], [4.86, 7.39, 17.866], [5.209, 4.515, 14.786], [5.08, 3.391, 16.27], [3.135, 6.649, 15.989], [9.075, 4.647, 14.827], [4.192, 1.915, 15.687]]}, "structure_after_r2SCAN": {"cell_angstrom": [10.5, 10.5, 29.0], "elements": "O Si Si O O Si Si O O Si O O O O O O Si Si O O O O O Si O O O O O Si O O Si Si Si O O O O O Si O Si O O Si O Si O O O O O O Si Si Si O Si O Si O O O O O Si Si Si O O O O O O O Hf O O Hf Hf O Hf O Hf O O Hf O O O Hf O O Hf O Hf O O Hf O O O O Hf O O O Hf Hf O O O Hf O Hf O Hf O O O Hf O Hf O Hf O O O Hf O O Hf O O Hf O Hf O O O Hf O O O O O O Nb Nb Mg O Nb Mg Nb O O O O O O O O O O Nb O Nb O", "tags": "0111011010010010000011001111000001011000110100110100011000110100110110001221211212112121121222211112112222122112222121112112211212111221221121221111111111111111111111111", "positions_angstrom": [[3.617, 1.126, 7.209], [9.636, 0.901, 11.61], [8.244, 1.373, 14.005], [7.469, 0.794, 9.635], [2.63, 7.328, 5.383], [6.769, 4.854, 10.766], [3.45, 1.063, 11.155], [6.095, 4.151, 5.62], [5.568, 6.696, 13.707], [1.507, 3.139, 6.005], [9.418, 0.23, 5.836], [2.044, 8.267, 9.868], [2.141, 4.634, 5.766], [0.182, 6.115, 5.828], [6.192, 3.396, 10.118], [10.441, 2.784, 5.673], [6.279, 2.517, 5.81], [1.749, 6.162, 6.159], [7.219, 9.412, 6.688], [8.988, 1.961, 7.759], [2.647, 10.168, 11.569], [9.434, 9.828, 11.808], [2.459, 2.173, 5.109], [8.832, 9.543, 6.789], [6.606, 4.618, 12.369], [4.469, 8.285, 10.913], [8.544, 7.654, 10.57], [1.711, 4.476, 12.647], [9.32, 8.074, 6.393], [2.61, 7.685, 8.478], [4.846, 8.746, 6.149], [6.202, 2.205, 7.409], [6.778, 5.261, 6.61], [8.71, 8.386, 12.02], [9.443, 6.507, 6.764], [9.956, 1.282, 10.096], [7.723, 5.544, 14.679], [1.699, 2.822, 7.6], [9.465, 6.393, 8.396], [7.808, 2.2, 5.358], [6.047, 8.283, 13.814], [5.912, 6.159, 10.384], [3.26, 8.761, 5.926], [0.214, 6.135, 10.712], [5.09, 1.649, 5.093], [9.194, 1.832, 6.135], [2.889, 1.62, 9.716], [2.899, 8.616, 11.204], [9.324, 9.931, 8.288], [8.31, 5.05, 10.357], [3.969, 6.852, 8.792], [2.619, 8.9, 7.404], [6.53, 4.688, 8.11], [10.794, 1.704, 12.43], [6.391, 5.296, 13.837], [3.077, 2.262, 8.236], [6.088, 8.315, 7.056], [6.265, 6.781, 6.565], [9.28, 6.32, 9.983], [8.311, 2.897, 14.626], [3.602, 1.123, 5.578], [7.05, 1.869, 16.806], [8.343, 5.433, 6.265], [1.749, 6.509, 7.766], [4.546, 8.995, 13.842], [7.202, 8.542, 12.67], [5.746, 3.326, 8.487], [8.867, 0.856, 8.942], [5.161, 7.419, 9.727], [5.972, 8.356, 8.688], [3.092, 10.142, 5.076], [4.138, 3.494, 8.336], [7.142, 2.025, 19.905], [1.062, 7.29, 21.787], [1.111, 9.041, 23.742], [7.586, 4.023, 18.022], [2.477, 9.039, 22.267], [2.366, 9.213, 20.141], [1.226, 6.522, 14.388], [7.726, 2.033, 22.285], [1.419, 7.334, 19.708], [6.315, 0.288, 21.797], [10.942, 0.168, 15.838], [5.06, 8.818, 19.539], [10.318, 3.784, 23.377], [6.806, 0.79, 14.38], [9.17, 9.037, 23.807], [1.314, 3.962, 19.49], [1.853, 2.06, 20.026], [8.837, 3.782, 21.999], [6.736, 8.677, 15.236], [7.726, 5.534, 22.285], [3.913, 9.038, 23.801], [9.172, 5.537, 23.807], [2.477, 2.038, 22.264], [7.533, 8.972, 20.176], [6.256, 7.189, 19.552], [2.823, 7.438, 18.229], [8.099, 7.154, 18.305], [7.729, 9.035, 22.281], [1.989, 9.247, 15.14], [4.566, 0.725, 18.86], [6.356, 2.033, 23.758], [6.31, 3.782, 21.799], [2.476, 5.54, 22.267], [3.592, 7.29, 21.983], [10.078, 1.681, 16.854], [8.84, 7.285, 21.994], [10.316, 7.286, 23.377], [6.217, 3.993, 19.601], [7.591, 5.431, 20.116], [6.312, 7.278, 21.798], [9.17, 2.033, 23.81], [10.318, 0.286, 23.376], [6.357, 5.531, 23.758], [6.236, -0.141, 16.091], [1.06, 3.788, 21.786], [6.203, 0.095, 19.695], [2.285, 5.57, 20.273], [10.472, 8.741, 19.565], [1.113, 2.039, 23.743], [2.832, 7.655, 14.455], [5.023, 3.9, 17.659], [5.059, 3.787, 23.379], [6.355, 9.035, 23.748], [3.569, 9.575, 18.268], [10.554, 5.929, 19.168], [3.594, 0.287, 21.981], [1.77, -0.015, 17.842], [5.059, 7.286, 23.379], [5.006, 5.522, 19.8], [7.186, -0.345, 17.9], [0.924, 0.236, 19.641], [3.59, 3.791, 21.983], [1.112, 5.537, 23.744], [8.898, 9.06, 18.396], [1.065, 0.293, 21.785], [5.06, 0.286, 23.378], [2.456, 4.508, 17.979], [9.493, 0.486, 14.477], [8.843, 0.285, 21.99], [8.719, 2.096, 18.127], [3.914, 2.038, 23.794], [3.913, 5.54, 23.798], [4.407, 9.647, 16.495], [8.264, 1.556, 12.336], [9.587, 5.293, 16.586], [9.701, 4.927, 13.023], [0.677, 6.141, 12.594], [1.553, 2.67, 13.366], [3.462, 0.103, 14.795], [9.778, 7.527, 12.866], [8.952, 5.41, 18.281], [6.628, 1.573, 11.076], [3.842, 5.853, 17.583], [2.361, 7.613, 12.394], [9.859, 9.263, 16.753], [0.546, 3.584, 14.834], [3.048, 2.125, 12.352], [1.914, 1.356, 14.759], [4.981, 0.811, 11.248], [9.877, 3.56, 18.949], [9.478, 0.546, 19.203], [5.483, 6.79, 17.729], [5.531, 4.194, 14.717], [5.676, 2.978, 16.155], [3.557, 6.285, 15.849], [9.393, 4.448, 14.761], [4.647, 1.57, 15.693]]}, "run_times": ["melt and quench of 2 cells with the learned potential PET-MAD, 64 runs (169 atoms): 3,470 to 7,090 s each on 4 vCPUs (AMD EPYC, Intel Xeon).", "r²SCAN relaxation, 128 runs (169 atoms): 114 to 1,054 s each on 16 vCPUs (AMD EPYC, Intel Xeon).", "HSE06 single point, 4 runs (169 atoms): 475 to 845 s each on 16 vCPUs (AMD EPYC, Intel Xeon)."]}